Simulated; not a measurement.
{"what": "The passage of one Ni atom through monolayer 1H-MoSe₂ with no defect.", "series": ["Metals through monolayer 1H-MoSe₂ with no defect (the metal changes)", "Ni through openings in monolayer 1H-MoSe₂ (the opening changes)", "Ni through sheets with no defect (the sheet changes)"], "method": "Plane-wave PAW DFT in our DFT code, with a smooth cutoff about 480 eV, Gaussian smearing of 0.01 eV, a dipole correction and a search for lower electronic states at each minimum and top. Structures, and every value that names no other method, are from r²SCAN+rVV10 on Γ alone, at its own lattice constant. The values of HSE06+rVV10, rev-vdW-DF2, RPBE are single points at those structures, and not their own minima or saddles. HSE06's rVV10 has our DFT code's own fitted damping. RPBE has no dispersion. Each value under energies includes the change that r²SCAN+rVV10 gave on a Γ-centred 3×3 k-mesh. The periodic cell is neutral, with one guest, and the sheet free-standing, with no substrate, metal film or field. Energies are static, with no zero-point or thermal terms, and with collinear spin and no spin–orbit coupling.", "search": "The learned potential PET-MAD-S 1.6 proposed the structures: it dropped the atom on up to ten spots of each face (or of one, where they're alike) and put it at 16 random places in the sheet, all within 2.5 Å of the cell's middle, and relaxed 6 ways through, of which 1 had its minima relaxed in DFT. The minima and tops given here were then relaxed in r²SCAN+rVV10, with every atom free and the cell fixed, the tops by a climbing elastic band. The atom was also dropped on any of the usual sites that those lacked in r²SCAN+rVV10 itself. The path is the lowest over all those hops, which may be joined through copies by symmetry. Hops that looked far lower than the highest weren't climbed. No path was tried on which the atom stays behind in place of one of the sheet's, so a lower route may exist.", "lab_check": "The barriers are unchecked, as we found no measured one for a metal's passage through a known opening. Against related measurements, mostly on supported sheets or bulk crystals, r²SCAN+rVV10 missed two of our marks. Taking a top under the free atom's energy plus 0.3 eV as passable, it gave 4 of 5 reported outcomes (3 of them inferred with DFT's help), but not the only one that was blocked, Au at bilayer silica. For K on graphene it gave a binding 46% (0.46 eV) stronger, and a height just over 7% lower, than those on graphite, against marks of 25% and 7%. It met our marks on 6 bond lengths in graphene's holes (1.2% off on average; 4 are EXAFS fits of N-doped carbon powders) and on adatoms' sites and magnetism (5 of 6 right, but not Co's site).", "known_errors": "The search can miss a lower path or minimum. A second one, with other random starts and twice the effort, moved 5 of 58 random cases' barriers by over 0.1 eV: one down by 0.4 eV (53%), and four up by 8 to 14%. Another learned potential led DFT to a barrier over 0.1 eV lower in 2 of 27 (by 4 to 5%), and to such a deeper minimum in 1 of 28 (by 7% of its binding). Cells about twice as large moved 10 barriers by 0.05 eV on average (1.5% of their mean, but 45% of the smallest), and their binding energies by up to 7%, though the cases that depend most on the k-mesh weren't among them. In 4 cases VASP, on the same structures, differed by up to 0.02 eV in the barrier (at most 8%) and up to 0.13 eV in the binding energy (29% of that one).", "definitions": "A minimum counts if the guest has pulled none of the sheet's atoms from its place, or else only where no other was found. A landing is the lowest such one that an atom dropped from that side relaxed into, which can lie within the sheet, or at which the proposed paths stopped at over 2.2 Å from the middle on that side, if the way from there has the same top. A barrier is the path's top over that landing, so it leaves out the energy to get away again afterwards. The binding energy is the free atom's and the empty sheet's, less that of the deepest minimum that counts, which needn't lie on the path. A height is over the sheet's middle plane, as that lies about the atom. The solid metal is fcc Ni.", "empty_sheet": {"cell": "Mo27Se54", "unstrained_lattice_constant_A": 3.304, "faces_are_alike": true, "widest_straight_channel_radius_to_the_nuclei_A": 1.91, "cell_moment_muB": {"r²SCAN+rVV10": 0.0, "HSE06+rVV10": 0.0, "rev-vdW-DF2": 0.0, "RPBE": 0.0}, "highest_filled_and_lowest_empty_level_from_the_upper_vacuum_eV": {"r²SCAN+rVV10": [-5.58, -4.01], "HSE06+rVV10": [-5.81, -3.87]}}, "free_atom_moment_muB": {"r²SCAN+rVV10": 2.0, "HSE06+rVV10": 2.0, "rev-vdW-DF2": 2.0, "RPBE": 2.0}, "energies": {"barrier_from_above_eV": {"r²SCAN+rVV10": 1.43, "HSE06+rVV10": 1.38, "rev-vdW-DF2": 1.44, "RPBE": 1.7}, "binding_energy_eV": {"r²SCAN+rVV10": 2.85, "HSE06+rVV10": 1.97, "rev-vdW-DF2": 3.01, "RPBE": 2.26}, "top_over_the_free_atom_eV": {"r²SCAN+rVV10": -1.42, "HSE06+rVV10": -0.6, "rev-vdW-DF2": -1.57, "RPBE": -0.56}, "deepest_minimum_over_the_solid_metal_eV": {"r²SCAN+rVV10": 2.0}, "top_over_the_solid_metal_eV": {"r²SCAN+rVV10": 3.43}}, "agreement": {"barrier_from_above": "The 4 functionals span 0.32 eV (22% of r²SCAN+rVV10's value), and agree on the sign.", "binding_energy": "The 4 functionals span 1.04 eV (36% of r²SCAN+rVV10's value), and agree on the sign.", "top_over_the_free_atom": "The 4 functionals span 1.01 eV (71% of r²SCAN+rVV10's value), and agree on the sign."}, "rates": {"about": "log₁₀ of the passages a second of an atom at the upper landing, by Arrhenius's law with an assumed, and not calculated, attempt frequency of 10¹³ per second. It leaves out getting away on the far side, and the atom's leaving by easier ways.", "at_100_C": {"r²SCAN+rVV10": -6.3, "HSE06+rVV10": -5.6, "rev-vdW-DF2": -6.4, "RPBE": -10.0, "spread_in_decades": 4.3}, "at_400_C": {"r²SCAN+rVV10": 2.3, "HSE06+rVV10": 2.7, "rev-vdW-DF2": 2.2, "RPBE": 0.3, "spread_in_decades": 2.4}}, "landing_from_above": {"height_A": 2.57, "nearest_neighbours_A": {"Se": [2.21, 2.21, 2.21], "Mo": [2.58]}, "guest_hirshfeld_moment_muB": 0.0, "guest_bader_charge_e": 0.25, "largest_move_of_a_sheet_atom_A": 0.14, "cell_moment_muB": {"r²SCAN+rVV10": 0.0, "HSE06+rVV10": 0.0, "rev-vdW-DF2": 0.0, "RPBE": 0.0}, "highest_filled_and_lowest_empty_level_from_the_upper_vacuum_eV": {"r²SCAN+rVV10": [-5.33, -3.9], "HSE06+rVV10": [-5.7, -3.78]}}, "top_of_the_path": {"height_A": -0.0, "nearest_neighbours_A": {"Mo": [2.25, 2.25, 2.25], "Se": [2.52, 2.52, 2.52, 2.52, 2.52, 2.52]}, "guest_hirshfeld_moment_muB": 0.0, "guest_bader_charge_e": 0.06, "largest_move_of_a_sheet_atom_A": 0.35, "cell_moment_muB": {"r²SCAN+rVV10": 0.0, "HSE06+rVV10": 0.0, "rev-vdW-DF2": 0.0, "RPBE": 0.0}, "highest_filled_and_lowest_empty_level_from_the_upper_vacuum_eV": {"r²SCAN+rVV10": [-4.96, -4.28], "HSE06+rVV10": [-5.24, -4.14]}, "energy_of_bending_the_sheet_alone_eV": 2.28}, "path": {"about": "From above to below, in r²SCAN+rVV10, without the finer mesh. Energies count from the landing from above, and the images' include the smearing's entropy.", "steps": [{"minimum_eV": 0.0, "height_A": 2.57, "nearest_neighbours_A": {"Se": [2.21, 2.21, 2.21], "Mo": [2.58]}}, {"hop": "climbed", "top_eV": 0.98, "images_height_A": [2.57, 2.63, 2.67, 2.41, 1.98], "images_eV": [0.0, 0.42, 0.98, 0.56, 0.34], "images_cell_moment_muB": [0, 0, 0, 0, 0]}, {"minimum_eV": 0.34, "height_A": 1.98, "nearest_neighbours_A": {"Se": [2.15, 2.15, 2.15], "Mo": [2.76, 2.77, 2.77]}}, {"hop": "climbed", "top_eV": 0.5, "images_height_A": [1.98, 1.71, 1.4, 1.08, 0.88], "images_eV": [0.34, 0.41, 0.5, 0.4, 0.34], "images_cell_moment_muB": [0, 0, 0, 0, 0]}, {"minimum_eV": 0.34, "height_A": 0.88, "nearest_neighbours_A": {"Se": [2.26, 2.26, 2.26], "Mo": [2.3, 2.3, 2.3]}}, {"hop": "climbed", "top_eV": 1.46, "images_height_A": [0.88, 0.67, -0.0, -0.66, -0.88], "images_eV": [0.34, 0.5, 1.46, 0.51, 0.34], "images_cell_moment_muB": [0, 0, 0, 0, 0]}, {"minimum_eV": 0.34, "height_A": -0.88, "nearest_neighbours_A": {"Se": [2.26, 2.26, 2.26], "Mo": [2.3, 2.3, 2.3]}}, {"hop": "a copy of another by symmetry", "top_eV": 0.5, "images_height_A": [-0.88, -1.08, -1.4, -1.71, -1.98], "images_eV": [0.34, 0.4, 0.5, 0.41, 0.34], "images_cell_moment_muB": [0, 0, 0, 0, 0]}, {"minimum_eV": 0.34, "height_A": -1.98, "nearest_neighbours_A": {"Se": [2.15, 2.15, 2.15], "Mo": [2.76, 2.77, 2.77]}}, {"hop": "a copy of another by symmetry", "top_eV": 0.98, "images_height_A": [-1.98, -2.41, -2.67, -2.63, -2.57], "images_eV": [0.34, 0.56, 0.98, 0.42, 0.0], "images_cell_moment_muB": [0, 0, 0, 0, 0]}, {"minimum_eV": 0.0, "height_A": -2.57, "nearest_neighbours_A": {"Se": [2.21, 2.21, 2.21], "Mo": [2.58]}}]}, "structures": {"about": "Cartesian positions in Å, from r²SCAN+rVV10, of the guest and of 24 of the sheet's atoms about its way.", "cell": [[14.866, 8.583, 0.0], [-14.866, 8.583, 0.0], [0.0, 0.0, 17.0]], "empty": ["Mo 3.30 1.91 0.00", "Se -3.30 3.81 -1.66", "Mo 0.00 1.91 0.00", "Se 1.65 0.95 1.66", "Se 1.65 0.95 -1.66", "Mo -1.65 4.77 0.00", "Se 0.00 3.81 1.66", "Se 0.00 3.81 -1.66", "Se 3.30 3.81 1.66", "Mo -3.30 -3.81 0.00", "Mo 0.00 -3.81 0.00", "Mo -1.65 -0.95 0.00", "Se 0.00 -1.91 1.66", "Se 0.00 -1.91 -1.66", "Mo 3.30 -3.81 0.00", "Mo 1.65 -0.95 0.00", "Se 3.30 -1.91 1.66", "Se 3.30 -1.91 -1.66", "Mo -4.96 -0.95 0.00", "Se -3.30 -1.91 1.66", "Se -3.30 -1.91 -1.66", "Mo -3.30 1.91 0.00", "Se -1.65 0.95 1.66", "Se -1.65 0.95 -1.66"], "landing_from_above": ["Ni -1.65 -0.96 2.63", "Mo 3.31 1.91 0.00", "Se -3.30 3.81 -1.66", "Mo 0.02 1.92 0.02", "Se 1.67 0.96 1.67", "Se 1.65 0.95 -1.65", "Mo -1.65 4.77 0.00", "Se 0.01 3.84 1.66", "Se 0.00 3.81 -1.66", "Se 3.31 3.82 1.65", "Mo -3.30 -3.84 0.02", "Mo 0.00 -3.84 0.02", "Mo -1.65 -0.95 0.06", "Se 0.10 -1.97 1.74", "Se -0.02 -1.90 -1.61", "Mo 3.30 -3.82 0.00", "Mo 1.67 -0.94 0.02", "Se 3.33 -1.91 1.66", "Se 3.30 -1.90 -1.66", "Mo -4.97 -0.94 0.02", "Se -3.40 -1.96 1.74", "Se -3.29 -1.90 -1.61", "Mo -3.32 1.92 0.02", "Se -1.65 1.07 1.74", "Se -1.65 0.93 -1.61"], "top_of_the_path": ["Ni 0.00 0.00 0.00", "Mo 3.34 1.93 0.00", "Se -3.29 3.83 -1.66", "Mo 0.00 2.25 0.00", "Se 1.67 0.97 1.61", "Se 1.67 0.97 -1.61", "Mo -1.64 4.83 0.00", "Se 0.00 3.98 1.74", "Se 0.00 3.98 -1.74", "Se 3.29 3.83 1.66", "Mo -3.37 -3.83 0.00", "Mo 0.00 -3.86 0.00", "Mo -1.95 -1.13 0.00", "Se 0.00 -1.93 1.61", "Se 0.00 -1.93 -1.61", "Mo 3.37 -3.83 0.00", "Mo 1.95 -1.13 0.00", "Se 3.45 -1.99 1.74", "Se 3.45 -1.99 -1.74", "Mo -5.00 -1.00 0.00", "Se -3.45 -1.99 1.74", "Se -3.45 -1.99 -1.74", "Mo -3.34 1.93 0.00", "Se -1.67 0.97 1.61", "Se -1.67 0.97 -1.61"]}, "run_times": ["relaxation with r²SCAN+rVV10 in our DFT code (3 atoms): 7 s on 8 vCPUs (AMD EPYC).", "starting structures, relaxed by the learned potential PET-MAD-S 1.6 (81 atoms): 41 s on 4 vCPUs (AMD EPYC).", "r²SCAN+rVV10 relaxations in our DFT code, with searches for lower electronic states, 7 runs (81 to 82 atoms): 140 to 2,124 s each on 16 vCPUs (AMD EPYC).", "a search for resting places and paths, by the learned potential PET-MAD-S 1.6 (82 atoms): 1,478 s on 8 vCPUs (AMD EPYC).", "r²SCAN+rVV10 climbing elastic band in our DFT code, with a search for lower electronic states at its top, 3 runs (82 atoms): 538 to 578 s each on 16 vCPUs (AMD EPYC).", "single points in our DFT code, with searches for lower electronic states, by r²SCAN+rVV10, rev-vdW-DF2, RPBE, 4 runs (1 to 82 atoms): 107 to 1,303 s each on 16 vCPUs (AMD EPYC, Intel Xeon).", "HSE06+rVV10 single point in our DFT code, started from r²SCAN+rVV10's, with searches for lower electronic states, 4 runs (1 to 82 atoms): 30 to 112 s each on one H200.", "single points in our DFT code, with searches for lower electronic states, by r²SCAN+rVV10 (81 atoms): 536 s on 16 vCPUs (AMD EPYC).", "r²SCAN+rVV10 relaxation of the solid metal in our DFT code (1 atoms): 8 s on 8 vCPUs (AMD EPYC)."]}